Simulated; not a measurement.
{"formula": "Ba3In2P4", "space_group": "C2/c", "property": "surface energy and band edges", "of": {"face": "(1 0 1)", "termination": "In, with P at 0.15 Å beneath it as cut"}, "method": {"name": "r²SCAN+rVV10 on a slab, with HSE06 for the band edges that are marked so", "program": "dft", "known_error": "In our tests on ten faces, ionisation energies were on average 0.4 eV off in HSE06 and 0.8 in r²SCAN, and up to 1.1 and 1.7 too low (MgO), and seven faces' affinities 0.3 and 0.4 eV off on average, and up to 0.9 and 1.2; the surface energy is untested."}, "notes": ["The cut breaks 9.4 Ba–P (3.16 to 3.69 Å) and 2.3 In–P (2.57 Å) bonds per nm², for the two new faces together.", "The slab is bare and stoichiometric. A learned potential (PET-OMat) chose its cut and starting positions, from which r²SCAN+rVV10 relaxed it, with its middle held. A reconstruction may have been missed.", "The remaining notes are on the crystal's structure and ground state.", "The gap in r²SCAN+rVV10 is typically 20 to 30% too narrow, by our tests."], "caution": "The crystal's structure or ground state is in some doubt; see the notes after the results.", "values": {"surface_energy_J_per_m2": 0.57, "ionisation_energy_eV": 3.64, "electron_affinity_eV": 2.17, "ionisation_energy_hse06_eV": 3.78, "electron_affinity_hse06_eV": 1.96, "gap_at_face_eV": 1.48, "tensile_surface_stress_averaged_over_directions_N_per_m": 0.3, "outer_atoms_move_out_from_slab_middle_A": {"In": -0.72}}, "structure": {"cell": {"a": 14.012, "b": 10.871, "c": 7.07, "beta": 90.14}, "sites": [["Ba", "4e", 0, 0.0989, 0.25], ["Ba", "8f", 0.1225, 0.3705, 0.5438], ["In", "8f", 0.2037, 0.1224, 0.9158], ["P", "8f", 0.1162, 0.3253, 0.027], ["P", "8f", 0.1581, 0.0854, 0.568]], "relaxed_in": "r²SCAN+rVV10", "starting_structure": "a calculated one from the Materials Project", "slab": {"atoms": 108, "thickness_A": 18.9, "surface_cell": {"a": 10.87, "b": 15.71, "gamma": 90.0}}}, "ground_state": {"method": "r²SCAN+rVV10", "program": "dft", "energy_above_hull_meV_per_atom": 0, "magnetic_order": "none"}, "notes_on_the_results": {"notes": ["The remaining notes are on the crystal's structure and ground state.", "Learned potentials relaxed some other structures of this formula and put them higher, and DFT didn't calculate them, so one may still be lower."]}, "run_times": {"this_property": ["The learned potential PET-OMat, first guess at the structure, which DFT may not use (18 atoms): 10 s on 4 vCPUs (AMD EPYC).", "The learned potential PET-OMat, screening and relaxations of candidate slabs, 3 runs (at most 128 atoms): from 68 s (1 face) to 8.8 min (13 faces) on 16 vCPUs (AMD EPYC), summing to 12 min.", "r²SCAN+rVV10 relaxation in a fixed cell, 8 runs (cell with vacuum): from 22 s (36 atoms, 6 k-points, 5 steps) to 2.2 min (108 atoms, 4 k-points, 5 steps) on 16 vCPUs (AMD EPYC), summing to 8.8 min.", "r²SCAN+rVV10 single point, 20 runs: from 10 s (18 atoms, 36 k-points) to 11 min (108 atoms, 28 k-points, cell with vacuum) on 16 vCPUs (AMD EPYC), summing to 30 min.", "r²SCAN+rVV10 single point, 2 runs (18 atoms): 16 s (3×3×3 k-mesh) and 23 s (32 k-points) on 4 vCPUs (AMD EPYC).", "r²SCAN+rVV10 single point with band energies, 5 runs: from 5 s (18 atoms, 36 k-points, bands at 1 k-point) to 6.2 min (108 atoms, 6 k-points, bands at 17 k-points, cell with vacuum) on 16 vCPUs (AMD EPYC), summing to 13 min.", "r²SCAN+rVV10 single point with band energies (18 atoms, 16 k-points, bands at 1 k-point): 17 s on 4 vCPUs (AMD EPYC).", "HSE06 single point with band energies (18 atoms, 36 k-points, bands at 3 k-points): 26 s on 32 vCPUs (AMD EPYC).", "HSE06 single point, 2 runs (72 atoms, 2 k-points, cell with vacuum): 18 to 47 min each on 32 vCPUs (AMD EPYC).", "HSE06 single point, 2 runs (36 atoms, 4 k-points, cell with vacuum): 8.0 to 17 min each on 16 vCPUs (AMD EPYC).", "Together these used 59 vCPU-hours.", "These runs were for 5 cuts of its faces together."]}}